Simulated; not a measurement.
{"formula": "Tl2BaO4", "space_group": "Fd-3m", "property": "refractive index and optical absorption", "method": {"name": "r²SCAN by independent particles, moved to HSE06's gap, without excitons, local fields, phonons or spin–orbit coupling", "program": "dft", "known_error": "In our tests on 54 crystals with direct gaps over 1.2 eV, it missed the refractive index measured below the gap by 3% on average, while Abbe numbers were about a quarter too high, and absorption near the edge was often only half the measured."}, "notes": ["If p, d or f levels of Tl form a band edge, spin–orbit coupling mixes them, which can brighten a weak or forbidden transition, though not one that parity forbids.", "The onsets share the error of HSE06's gap. In our tests on 150 semiconductors to which it gave 1 to 4 eV, HSE06 missed the measured gap by 0.3 eV on average, and was up to about 1 eV too narrow in ionic ones."], "caution": "Some of these results are doubtful; see the notes after them.", "structure": {"origin_choice": 2, "cell": {"a": 9.952}, "sites": [["Tl", "16c", 0, 0, 0], ["Ba", "8b", 0.375, 0.375, 0.375], ["O", "32e", 0.2306, 0.2306, 0.2306]], "relaxed_in": "r²SCAN", "starting_structure": "a calculated one from the Open Quantum Materials Database"}, "values": {"refractive_index_at_long_wavelengths": 2.16, "electronic_permittivity": 4.66, "refractive_index_at_589_nm": 2.29, "abbe_number": null, "onset_of_direct_absorption_at_1_per_μm_eV": 2.77, "onset_above_band_gap_eV": 0.93, "onset_of_direct_absorption_at_10_per_μm_eV": 3.28, "direct_absorption_at_589_nm_per_μm": 0, "efficiency_of_an_ideal_solar_cell_0.5_μm_thick_by_direct_absorption_percent": 5.7}, "ground_state": {"method": "r²SCAN", "program": "dft", "energy_above_hull_meV_per_atom": 56, "magnetic_order": "none"}, "notes_on_the_results": {"notes": ["Every transition is moved up by 0.76 eV, which makes the least direct gap 1.94 eV, as in HSE06. The band gap in HSE06 is 1.84 eV, and without phonons nothing is absorbed between the two.", "The transition across r²SCAN's least direct gap, at Γ, is forbidden or nearly so: its Kane energy 2|p|²/m is under 0.01 eV. The first transition at that point whose mean Kane energy is 1 eV or more lies 0.83 eV higher.", "Direct absorption that is under 1 per μm, but can still matter in a thick piece, begins at the least direct gap of 1.94 eV.", "Up to 9 eV, the mean ε₂, smoothed by 0.1 eV, has peaks of 3.1 at 3.8 eV, 3.1 at 5.1 eV, 7.0 at 6.7 eV and 6.2 at 7.8 eV.", "The index rises by 0.1422 from 656 to 486 nm, for an Abbe number of 9.1, which doesn't count, since the crystal absorbs at or near those wavelengths.", "Sunlight (AM1.5G) offers 18.6 mA/cm² above the band gap of 1.84 eV, of which a film 500 nm thick on a mirror, with no reflection at its front, absorbs 4.1 by direct transitions. With only the radiative loss of a perfect absorber with that gap, a film's efficiency would be 5.7%.", "The remaining notes are on the crystal's structure and ground state.", "The crystal lies 56 meV per atom above another structure of this formula, one from the Materials Project in space group Pnma.", "At its size, the gap in r²SCAN is typically 20 to 40% too narrow, by our tests, and can be under half the real one."]}, "run_times": {"this_property": ["HSE06 single point (14 atoms, 4×4×4 k-mesh): 15 s on 16 vCPUs (Intel Xeon).", "r²SCAN single point with independent-particle optics (14 atoms, 4×4×4 k-mesh, 120 bands, k·p interpolation between the k-points): 58 s on 4 vCPUs (Intel Xeon).", "r²SCAN single point with independent-particle optics (14 atoms, 4×4×4 k-mesh, 1 k-point for the optics, 30 empty bands): 14 s on 4 vCPUs (Intel Xeon).", "Together these used 8.8 vCPU-minutes."]}}